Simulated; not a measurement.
{"material": "amorphous SiO₂/largely crystalline HfO₂ with an oxide layer of 75% Lu and 25% Sr", "family": "dipole layers between amorphous silica and largely crystalline hafnia", "design": {"dopant": "Lu", "codopant": "Sr", "share": 25}, "added_cations_1e14_per_cm2": {"Lu": 5.44, "Sr": 1.81}, "method": "Learned potentials made this structure. NEP89 quenched the two films, and PET-MAD relaxed them, and then, with every mass set to 25 u, melted the middle of the stack at 5000 K, held it at 3200 K for 4.5 ps, cooled it to 1400 K in 9 ps and then to 100 K, and relaxed it. r²SCAN at 500 eV (PAW, Γ point, dipole correction) then relaxed it for up to 12 steps, towards 0.12 eV/Å. Atoms tagged 0 stayed where the potentials put them, and those tagged 2 moved as one body. The undoped stacks' and crystalline oxides' values were calculated beforehand in the DFT code, with the same PAW files. A threshold shift is the vacuum step of a blank, which is the same stack with a layer of HfO₂, less this stack's.", "check_against_measurements": "This method missed its check: for six elements, differences between mean shifts were 0.32 V off, where 0.25 was allowed and predicting no change gives 0.44. That supports a large change's direction, and not its size. The other quantities are unchecked. No measured shift was compared for Lu. Measured with Sr alone, in other stacks: the most negative of five caps of unknown dose (Kirsch et al., Applied Physics Letters, 2008), whose shifts were 0.25 to 0.6 V in size (Sivasubramani et al., VLSI Symposium 2007).", "limits": "There is no silicon channel, gate metal or fixed charge, and the layer was put at the interface by hand. The potentials have no explicit long-range electrostatics. PET-MAD's energies favour large dipoles more than r²SCAN's do, so it probably exaggerates differences between layers. The slab's free faces can set its gap. The melt's height is fixed by an assumed volume for each oxide, which the added thickness mostly repeats.", "note": "This is one small glass. Its step scatters from glass to glass by 0.6 to 1.2 V, depending on the layer, so only the mean of many is a prediction. A state's shares are as the DFT code divides it among the atoms, and another division would give other shares.", "zero_of_the_shifts": "The blank only adds HfO₂ to HfO₂, which should shift nothing, yet its vacuum step lies 0.26 ± 0.05 V from that of the stack with no layer, for an unknown cause. So the zero of these shifts is unsure by about that much, and those from the blank were mostly more negative than the measured ones.", "threshold_shift_of_all_cells_V": {"mean": -0.418, "standard_error": 0.079, "cells": 126, "mean_from_the_stack_with_no_layer": -0.154}, "r2SCAN": {"vacuum_step_hafnia_less_silica_eV": -2.19, "slab_gap_eV": 3.548, "highest_filled_state_shares": {"O": 0.87, "Si": 0.04, "Hf": 0.0, "Sr": 0.0, "Lu": 0.09}, "lowest_empty_state_shares": {"O": 0.4, "Si": 0.0, "Hf": 0.6, "Sr": 0.0, "Lu": 0.0}, "threshold_shift_V": 0.564, "largest_force_left_eV_per_angstrom": 0.088, "dopants": {"Lu": {"effective_coordination_number": 5.36, "oxygen_bond_angstrom": 2.19, "share_of_its_oxygens_on_Si": 0.44, "share_of_its_oxygens_on_Hf": 0.59}, "Sr": {"effective_coordination_number": 5.94, "oxygen_bond_angstrom": 2.596, "share_of_its_oxygens_on_Si": 0.58, "share_of_its_oxygens_on_Hf": 0.67}}, "Si_O_Si_bridges": 41, "oxygens_on_one_Si": 14, "O_O_bonds": 0}, "structure_from_the_learned_potentials": {"cell_angstrom": [10.5, 10.5, 29.0], "elements": "O Si O O O O O O O O O O O Si Si Si O O Si Si O O O O Si Si O Si Si O Si O Si O O O O Si O Si Si O O O Si O O O O O Si O O O O O O O Si O Si O Si O O Si Si Si Si O O O O Hf O O O Hf O O O Hf O O Hf O O Hf Hf O O Hf O O O O Hf O O O O Hf Hf O Hf O Hf Hf O Hf O O O Hf O O Hf O O Hf O O O Hf Hf O Hf O O O O Hf Hf O O Hf O O O O O Hf O O O O Sr Lu Sr Lu O O O Lu O O Lu O Lu O Lu O O", "tags": "1001100011101111001100100000111001101100011111010110100111100001110011001211212221112211222111111221212222212112122211212211211122122112211122211111111111111111111", "positions_angstrom": [[5.881, 9.88, 13.274], [8.002, 7.991, 6.034], [7.133, 3.147, 7.405], [7.868, 6.649, 9.533], [2.979, 5.355, 10.969], [8.863, 3.274, 5.498], [6.727, 7.056, 5.648], [1.797, 2.548, 8.484], [0.588, 6.704, 13.944], [6.79, 4.444, 10.202], [3.02, 7.88, 9.783], [3.029, 1.208, 6.57], [4.498, 7.694, 13.089], [4.916, 7.12, 14.549], [8.271, 1.683, 12.716], [4.013, 4.217, 14.929], [7.755, 9.486, 5.373], [6.931, 1.698, 5.149], [4.631, 9.206, 12.462], [2.12, 0.151, 11.637], [6.109, 5.636, 7.781], [7.339, 0.576, 7.509], [9.554, 5.411, 11.999], [2.779, 5.827, 8.386], [5.842, 5.8, 6.194], [6.678, 1.872, 8.276], [9.803, 2.257, 7.953], [6.895, 0.259, 5.95], [3.739, 9.31, 9.649], [10.484, 3.419, 10.316], [10.292, 3.936, 11.842], [10.271, 7.116, 8.166], [10.006, 3.238, 6.635], [0.632, 9.804, 11.861], [2.487, 4.712, 14.941], [5.298, 10.439, 5.952], [4.768, 2.838, 10.854], [6.323, 2.994, 10.794], [10.113, 4.796, 7.081], [2.876, 5.554, 6.786], [8.895, 7.682, 8.824], [7.084, 1.926, 9.802], [7.04, 2.583, 12.2], [1.036, 8.474, 16.038], [9.574, 6.275, 13.422], [8.714, 0.339, 11.816], [8.03, 8.326, 7.619], [3.11, 9.848, 12.71], [1.516, 6.285, 6.201], [1.981, 1.676, 11.941], [9.847, 10.166, 10.803], [4.183, 9.732, 8.118], [6.444, 7.613, 14.898], [0.881, 2.665, 5.986], [4.234, 6.1, 6.063], [9.33, 8.87, 9.955], [4.891, 9.32, 10.849], [2.636, 10.395, 10.126], [3.467, 6.3, 9.805], [3.01, 3.944, 6.593], [10.464, 6.344, 6.742], [6.355, 4.455, 5.378], [4.367, 0.51, 7.156], [8.869, 7.785, 13.42], [0.013, 0.807, 9.871], [6.479, 5.79, 9.354], [2.219, 2.569, 6.904], [7.271, 3.165, 5.793], [0.328, 2.259, 9.21], [5.117, 6.458, 9.896], [9.401, 7.14, 5.736], [5.075, 1.674, 8.058], [7.534, 10.041, 19.712], [9.18, 10.086, 23.424], [5.817, 7.482, 17.851], [0.377, 9.927, 19.892], [5.68, 8.623, 22.03], [9.063, 6.19, 19.6], [2.18, 0.846, 21.844], [2.181, 3.371, 22.032], [7.43, 0.88, 23.799], [7.37, 8.916, 18.029], [8.894, 7.418, 18.008], [7.415, 7.26, 20.214], [7.429, 7.504, 22.32], [3.928, 6.13, 23.791], [2.286, 7.077, 17.966], [0.43, 3.269, 18.017], [2.18, 10.088, 23.425], [3.931, 8.938, 23.851], [9.178, 0.84, 21.84], [5.788, 0.806, 19.746], [7.511, 2.059, 20.199], [6.972, 5.082, 18.63], [0.412, 6.995, 19.991], [5.744, 2.244, 18.371], [7.562, 9.26, 14.302], [3.93, 0.88, 23.795], [2.18, 8.621, 22.033], [3.809, 7.408, 15.698], [5.681, 6.097, 21.838], [2.395, 6.085, 19.682], [3.93, 2.255, 22.324], [9.18, 3.366, 22.035], [5.68, 4.84, 23.42], [7.427, 3.69, 23.85], [3.928, 7.506, 22.322], [2.017, 0.722, 19.689], [7.429, 8.938, 23.847], [3.946, 8.868, 17.335], [7.614, 2.721, 16.473], [0.431, 3.687, 23.85], [4.223, 4.988, 19.416], [5.681, 10.089, 23.424], [9.182, 8.617, 22.032], [0.427, 6.128, 23.8], [9.299, 0.602, 19.73], [3.949, 7.405, 20.216], [9.183, 6.09, 21.839], [7.577, 3.181, 18.444], [2.174, 6.094, 21.841], [3.931, 3.69, 23.85], [9.248, 1.934, 18.185], [8.918, 1.019, 16.211], [0.43, 7.501, 22.325], [4.065, 10.189, 16.052], [5.633, 6.394, 19.574], [3.882, 1.676, 20.125], [0.431, 8.937, 23.851], [7.429, 6.131, 23.791], [0.508, 4.779, 16.691], [2.18, 4.838, 23.423], [7.429, 2.253, 22.325], [9.379, 4.333, 18.987], [2.497, 9.68, 18.506], [0.43, 2.252, 22.324], [5.68, 3.372, 22.029], [9.269, 10.039, 17.757], [9.438, 9.941, 14.888], [0.404, 2.009, 20.174], [5.683, 0.846, 21.843], [9.18, 4.838, 23.424], [0.428, 0.878, 23.795], [7.83, 1.122, 14.183], [9.052, 5.217, 14.538], [2.022, 1.934, 18.068], [5.423, 1.42, 15.256], [3.769, 3.216, 18.358], [7.169, 5.454, 16.036], [0.473, 8.846, 14.067], [4.207, 3.102, 13.802], [5.375, 9.846, 18.506], [9.518, 2.755, 12.77], [3.131, 3.476, 11.946], [4.486, 3.67, 16.379], [5.064, 5.478, 14.56], [1.772, 6.465, 15.961], [7.175, 9.916, 16.218], [0.348, 3.866, 14.751], [1.823, 4.318, 19.033], [0.526, 8.604, 18.138], [1.112, 4.064, 12.73], [0.012, 2.174, 15.958]]}, "structure_after_r2SCAN": {"cell_angstrom": [10.5, 10.5, 29.0], "elements": "O Si O O O O O O O O O O O Si Si Si O O Si Si O O O O Si Si O Si Si O Si O Si O O O O Si O Si Si O O O Si O O O O O Si O O O O O O O Si O Si O Si O O Si Si Si Si O O O O Hf O O O Hf O O O Hf O O Hf O O Hf Hf O O Hf O O O O Hf O O O O Hf Hf O Hf O Hf Hf O Hf O O O Hf O O Hf O O Hf O O O Hf Hf O Hf O O O O Hf Hf O O Hf O O O O O Hf O O O O Sr Lu Sr Lu O O O Lu O O Lu O Lu O Lu O O", "tags": "1001100011101111001100100000111001101100011111010110100111100001110011001211212221112211222111111221212222212112122211212211211122122112211122211111111111111111111", "positions_angstrom": [[5.926, 9.959, 13.149], [8.002, 7.991, 6.034], [7.133, 3.147, 7.405], [7.863, 6.663, 9.538], [3.02, 5.425, 10.968], [8.863, 3.274, 5.498], [6.727, 7.056, 5.648], [1.797, 2.548, 8.484], [0.689, 6.739, 13.743], [6.729, 4.495, 10.234], [2.981, 7.925, 9.791], [3.029, 1.208, 6.57], [4.573, 7.744, 12.884], [5.058, 7.122, 14.294], [8.263, 1.728, 12.587], [4.165, 4.246, 14.679], [7.755, 9.486, 5.373], [6.931, 1.698, 5.149], [4.671, 9.285, 12.352], [2.124, 0.193, 11.566], [6.109, 5.636, 7.781], [7.339, 0.576, 7.509], [9.553, 5.499, 11.822], [2.779, 5.827, 8.386], [5.842, 5.8, 6.194], [6.678, 1.872, 8.276], [9.803, 2.257, 7.953], [6.895, 0.259, 5.95], [3.72, 9.34, 9.618], [10.459, 3.486, 10.184], [10.255, 4.016, 11.685], [10.271, 7.116, 8.166], [10.006, 3.238, 6.635], [0.652, 9.833, 11.771], [2.634, 4.733, 14.624], [5.298, 10.439, 5.952], [4.723, 2.817, 10.723], [6.274, 3.02, 10.757], [10.113, 4.796, 7.081], [2.876, 5.554, 6.786], [8.895, 7.682, 8.824], [7.102, 1.975, 9.793], [6.957, 2.578, 12.177], [1.225, 8.498, 15.828], [9.662, 6.339, 13.246], [8.698, 0.349, 11.742], [8.03, 8.326, 7.619], [3.129, 9.884, 12.622], [1.516, 6.285, 6.201], [1.962, 1.704, 11.918], [9.848, 10.182, 10.747], [4.183, 9.732, 8.118], [6.573, 7.631, 14.635], [0.881, 2.665, 5.986], [4.234, 6.1, 6.063], [9.329, 8.88, 9.934], [4.914, 9.416, 10.75], [2.623, 10.45, 10.057], [3.469, 6.357, 9.782], [3.01, 3.944, 6.593], [10.464, 6.344, 6.742], [6.355, 4.455, 5.378], [4.367, 0.51, 7.156], [8.97, 7.841, 13.23], [0.017, 0.833, 9.849], [6.462, 5.829, 9.349], [2.219, 2.569, 6.904], [7.271, 3.165, 5.793], [0.333, 2.27, 9.176], [5.112, 6.552, 9.85], [9.401, 7.14, 5.736], [5.075, 1.674, 8.058], [7.676, 10.032, 19.441], [9.325, 10.046, 23.131], [5.987, 7.426, 17.559], [0.529, 9.92, 19.639], [5.825, 8.583, 21.738], [9.19, 6.16, 19.309], [2.325, 0.806, 21.551], [2.326, 3.331, 21.739], [7.576, 0.84, 23.507], [7.521, 8.888, 17.774], [9.044, 7.383, 17.723], [7.56, 7.272, 19.926], [7.574, 7.464, 22.027], [4.074, 6.09, 23.499], [2.425, 7.049, 17.705], [0.584, 3.24, 17.77], [2.326, 10.048, 23.132], [4.077, 8.898, 23.559], [9.323, 0.8, 21.548], [5.935, 0.776, 19.452], [7.641, 2.038, 19.923], [7.159, 5.076, 18.436], [0.546, 6.97, 19.715], [5.9, 2.188, 18.054], [7.666, 9.303, 14.071], [4.076, 0.84, 23.502], [2.326, 8.581, 21.74], [3.97, 7.368, 15.472], [5.826, 6.057, 21.546], [2.541, 6.052, 19.4], [4.075, 2.215, 22.032], [9.325, 3.326, 21.743], [5.826, 4.8, 23.128], [7.572, 3.65, 23.557], [4.074, 7.466, 22.029], [2.169, 0.705, 19.399], [7.574, 8.898, 23.554], [4.084, 8.835, 17.085], [7.787, 2.814, 16.222], [0.577, 3.647, 23.557], [4.376, 4.976, 19.132], [5.826, 10.049, 23.131], [9.327, 8.577, 21.739], [0.573, 6.088, 23.507], [9.443, 0.575, 19.449], [4.094, 7.388, 19.929], [9.329, 6.05, 21.546], [7.729, 3.176, 18.182], [2.32, 6.054, 21.549], [4.076, 3.65, 23.557], [9.377, 1.916, 17.923], [9.053, 1.026, 15.97], [0.575, 7.461, 22.033], [4.198, 10.16, 15.82], [5.779, 6.385, 19.293], [4.034, 1.664, 19.846], [0.576, 8.897, 23.559], [7.575, 6.091, 23.499], [0.708, 4.772, 16.466], [2.325, 4.798, 23.13], [7.574, 2.213, 22.033], [9.54, 4.307, 18.72], [2.644, 9.654, 18.256], [0.576, 2.212, 22.031], [5.825, 3.332, 21.737], [9.417, 10.014, 17.514], [9.56, 9.974, 14.672], [0.551, 1.998, 19.88], [5.828, 0.806, 21.55], [9.326, 4.798, 23.131], [0.573, 0.838, 23.503], [7.909, 1.149, 14.066], [9.171, 5.279, 14.375], [2.179, 1.907, 17.774], [5.531, 1.429, 15.051], [3.923, 3.199, 18.092], [7.268, 5.474, 15.818], [0.613, 8.885, 13.888], [4.336, 3.066, 13.617], [5.525, 9.779, 18.258], [9.475, 2.827, 12.589], [3.123, 3.518, 11.857], [4.639, 3.764, 16.149], [5.212, 5.484, 14.251], [1.93, 6.473, 15.689], [7.307, 9.908, 16.003], [0.44, 3.883, 14.551], [1.984, 4.271, 18.797], [0.668, 8.58, 17.903], [1.09, 4.129, 12.536], [0.152, 2.159, 15.719]]}, "run_times": ["melt and quench of 2 cells with the learned potential PET-MAD, 64 runs (163 atoms): 2,035 to 5,457 s each on 4 vCPUs (AMD EPYC, Intel Xeon).", "r²SCAN relaxation, 127 runs (163 atoms): 138 to 1,285 s each on 16 vCPUs (AMD EPYC, Intel Xeon).", "HSE06 single point, 4 runs (163 atoms): 678 to 1,212 s each on 16 vCPUs (Intel Xeon)."]}